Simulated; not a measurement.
{"formula": "InAlAs2", "space_group": "I-42d", "property": "band gap under pressure", "method": {"name": "r²SCAN+rVV10, from cells of slightly less and more volume with the shape and atoms relaxed, at 0 K", "program": "dft", "known_error": "In our tests of r²SCAN on nine mostly stiff crystals without moments, the gap's dE/d ln V was on average 1.0 eV from the measured one and its dE/dP 7 meV per GPa, though a soft crystal's error per GPa can be many times that."}, "notes": ["The remaining notes are on the crystal's structure and ground state.", "The gap in r²SCAN+rVV10 is typically 20 to 30% too narrow, by our tests."], "structure": {"cell": {"a": 5.871, "c": 11.693}, "sites": [["In", "4a", 0, 0, 0], ["Al", "4b", 0, 0, 0.5], ["As", "8d", 0.2761, 0.25, 0.125]], "relaxed_in": "r²SCAN+rVV10", "starting_structure": "a calculated one from the Alexandria database"}, "values": {"gap_slope_with_pressure_meV_per_GPa": 98.5, "gap_slope_with_log_volume_eV": -6.77, "least_direct_gap_slope_with_log_volume_eV": -6.77, "hydrostatic_bulk_modulus_GPa": 68.7}, "ground_state": {"method": "r²SCAN+rVV10", "program": "dft", "energy_above_hull_meV_per_atom": 0, "band_gap_eV": 1.34, "magnetic_order": "none"}, "notes_on_the_results": {"notes": ["With 2% less and more volume (steps of 0.02 in ln V), and the shape and atoms relaxed, the pressure changes by +1.44 and −1.31 GPa, which is a bulk modulus of 68.7 GPa. Each 1% of volume changes a by 0.34% and c by 0.33%.", "The r²SCAN+rVV10 gap changes by +136 meV when squeezed and by −135 meV when stretched, so dE/d ln V is −6.77 eV and dE/dP is 98.5 meV per GPa.", "The gap stays direct, so the least direct gap has nearly the same slope.", "The remaining notes are on the crystal's structure and ground state.", "An estimate puts this formula's other structure higher. It rests on a stored DFT result in the DFT code's r²SCAN, shifted by a fit to the scale of the DFT code's r²SCAN+rVV10. Only the shift depends on a structure that a learned potential relaxed."]}, "run_times": {"this_property": ["r²SCAN+rVV10 relaxation in a fixed cell, 5 runs (8 atoms, 200 k-points): from 6 s (1 step) to 15 s (2 steps) on 16 vCPUs (AMD EPYC), summing to 49 s.", "r²SCAN+rVV10 single point with band energies, 3 runs (8 atoms, 75 k-points, bands at 37 k-points): 11 to 23 s each on 4 vCPUs, summing to 48 s.", "Together these used 16 vCPU-minutes."]}}